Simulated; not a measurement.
{"material": "P6/mmm La₁₀Si₈O₃(10-10) on Pmmn Cu₃Ge(100)", "family": "joints between two conductors", "design": {"substrate": "Cu3Ge", "film": "La10Si8O3", "fit": 1}, "method": "One abrupt interface between two stoichiometric slabs in vacuum, at 0 K, with the film strained to the substrate. Indices are on the axes of each space group's standard setting. Each crystal was relaxed beforehand in r²SCAN+rVV10 in VASP. The learned potential PET-MAD ranked its faces and endings, and with D3 chose the arrangement, and but for magnetic metals and some other magnets set the film's thinning and inner displacements and each slab's far face, which DFT holds as they are. r²SCAN+rVV10 in our DFT code (PAW, 480 eV, dipole correction) relaxed up to 6 Å on each side of the interface, and the same atoms of each slab alone, for up to three pairs of endings. The values are those of the pair with the highest work of separation less the cost of its two cuts, which is the potential's less what the bare slabs gain in DFT.", "check_against_measurements": {"summary": "The works were compared with published values for 30 pairs. The 6 pairs of solid elements, whose values rest on estimated surface energies, were 0.27 J/m² off (root mean square), but the 24 of a metal on a carbide, nitride or boride, mostly measured as liquid drops and then raised by 28% (the median by which the solid metals' calculated surface energies exceed their liquids' measured surface tensions), were 1.3 J/m² too high on average, and their differences hardly beat predicting none (1.15 against 1.26 J/m²). The work functions of 41 faces, nearly all of elements, were 0.31 eV off, and 0.11 eV too low on average. Works between other compounds, and the distance, are unchecked. About a fifth of the library was added after this comparison: most of its magnets, ordered alloys and semimetals, every crystal of over 24 atoms, and those with Pr, Nd or a noble gas.", "properties": {"work of separation": {"bar": "missed, with an error in a change of 1.18 J/m², against a bar of 0.45 and 1.44 for predicting no change", "least_change_taken_as_resolved": "1.45 J/m²"}, "contact potential": {"bar": "missed, with an error in a change of 0.41 eV, against a bar of 0.30 and 0.82 for predicting no change", "least_change_taken_as_resolved": "0.45 eV"}}}, "warnings": ["Nothing tests how far the two crystals would react in time, or whether this interface could be grown. Other faces, endings or oxygen contents can give very different values."], "substrate": {"formula": "Cu3Ge", "space_group": "Pmmn", "lattice_lengths_A": [4.158, 5.218, 4.519], "face": "(100)", "cells_in_the_ending": 1, "outer_planes_before_relaxing": "Cu₃Ge, Cu₃Ge at 2.1 Å", "on_the_relaxed_bare_face": "each element's outermost atom lies at a depth of 0.0 Å for Ge and 0.1 Å for Cu", "bare_work_function_eV": 4.92}, "film": {"formula": "La10Si8O3", "space_group": "P6/mmm", "lattice_lengths_A": [10.943, 10.943, 4.663], "face": "(10-10)", "cells_in_the_ending": 1, "outer_planes_before_relaxing": "La₂Si₂, Si at 1.2 Å, La at 2.0 Å, La₂O₂ at 2.7 Å", "on_the_relaxed_bare_face": "each element's outermost atom lies at a depth of 0.0 Å for La, 0.0 Å for Si and 2.5 Å for O", "note": "The lattice lengths are the unstrained crystal's, and the bare levels the strained film's.", "bare_work_function_eV": 3.07}, "fit": "1 cell of La₁₀Si₈O₃(10-10) on 2 of Cu₃Ge(100), with [0001] along [001], in 47.2 Å² and 90 atoms; the film is strained by −3.1% and −4.6% in the plane and +3.0% along its normal", "values": {"work_of_separation_J_per_m2": 1.97, "shortest_distance_across_A": 2.4, "contact_potential_eV": -1.85}, "standard_errors": {}, "definitions": {"work_of_separation_J_per_m2": "The energy to part the interface into two relaxed slabs, with the film still strained.", "shortest_distance_across_A": "The shortest distance between an atom of the substrate and one of the film.", "contact_potential_eV": "The film's work function less the substrate's, on the bare faces that join."}, "search": ["the learned potential PET-MAD, with D3's dispersion, relaxed 30 placings of 3 pairs of endings, and has a work of separation of 2.25 J/m² for this one", "Cu₃Ge ends, before relaxing and in one cell of its face, in Cu₃Ge, Cu₃Ge at 2.1 Å", "La₁₀Si₈O₃ ends, before relaxing and in one cell of its face, in La₂Si₂, Si at 1.2 Å, La at 2.0 Å, La₂O₂ at 2.7 Å"], "other_endings": ["in the same DFT with La₁₀Si₈O₃ ending in La₂Si₂O, La₂Si₂ at 2.0 Å, which ranks 0.08 J/m² behind: contact potential −2.12 eV and work of separation 1.89 J/m², with a bare work function of 2.81 eV for La₁₀Si₈O₃ and Si–Cu nearest across (its joined cell's furthest atom, of Cu, moved 1.28 Å; less sure, for a rearranged joined cell)", "in the same DFT with La₁₀Si₈O₃ ending in LaO, La at 0.8 Å, Si at 1.6 Å, La₂Si₂ at 2.7 Å (the cut goes through a plane of La₂O₂, and leaves it partly filled, with LaO), which ranks 0.22 J/m² behind: contact potential −2.61 eV and work of separation 1.72 J/m², with a bare work function of 2.31 eV for La₁₀Si₈O₃ and La–Cu nearest across (its joined cell's furthest atom, of La, moved 1.93 Å; less sure, for a rearranged joined cell)"], "bonding": "shortest distance across 2.40 Å (Si–Cu, the film's atom first); contacts within 1.17 times their covalent radii and 0.7 Å of both atoms' shortest: Si–Cu 10.6 per nm² at 2.40–2.56 Å, La–Cu 10.6 per nm² at 2.84–3.56 Å, La–Ge 4.2 per nm² at 2.86–3.23 Å", "structure": {"cell_A": [[4.519, 0.0, 0.0], [0.0, 10.436, 0.0], [0.0, 0.0, 44.8]], "symbols": "Cu Cu Cu Ge Cu Cu Cu Ge Cu Cu Cu Ge Cu Cu Cu Ge Cu Cu Cu Ge Cu Cu Cu Ge Cu Cu Cu Ge Cu Cu Cu Ge Cu Cu Cu Ge Cu Cu Cu Ge Cu Cu Cu Ge Cu Cu Cu Ge La La Si Si O La La Si Si Si La La La O O La Si Si Si La La La La Si Si O La La Si Si Si La La La O O La Si Si Si La La", "substrate_atoms": 48, "positions_from_the_learned_potential_A": [[3.77, 0.0, 7.2], [1.51, 3.9, 7.22], [1.51, 1.33, 7.22], [3.75, 2.61, 7.07], [0.71, 2.61, 9.28], [3.02, 3.89, 9.27], [3.02, 1.33, 9.27], [0.8, 0.0, 9.24], [3.79, 0.0, 11.32], [1.52, 3.92, 11.32], [1.52, 1.3, 11.32], [3.74, 2.61, 11.35], [0.72, 2.62, 13.43], [2.98, 3.91, 13.44], [2.99, 1.33, 13.41], [0.77, 0.04, 13.35], [3.77, 0.03, 15.48], [1.5, 3.89, 15.57], [1.52, 1.35, 15.51], [3.74, 2.62, 15.53], [0.71, 2.62, 17.8], [2.92, 3.92, 17.66], [3.02, 1.31, 17.68], [0.82, 10.33, 17.37], [3.77, 5.22, 7.2], [1.51, 9.12, 7.22], [1.51, 6.54, 7.22], [3.75, 7.83, 7.07], [0.71, 7.83, 9.28], [3.02, 9.11, 9.27], [3.02, 6.55, 9.27], [0.8, 5.22, 9.24], [3.79, 5.22, 11.32], [1.52, 9.14, 11.32], [1.52, 6.52, 11.32], [3.74, 7.83, 11.35], [0.75, 7.81, 13.38], [3.03, 9.14, 13.37], [3.03, 6.5, 13.38], [0.77, 5.19, 13.4], [3.79, 5.21, 15.53], [1.53, 9.19, 15.32], [1.54, 6.45, 15.39], [3.65, 7.83, 15.46], [0.79, 7.85, 17.26], [3.07, 9.12, 17.77], [3.06, 6.55, 17.67], [0.79, 5.29, 17.59], [1.21, 3.92, 37.36], [3.47, 9.13, 37.73], [3.47, 1.75, 37.43], [3.47, 6.08, 37.42], [1.21, 9.13, 37.05], [1.21, 0.57, 35.46], [1.21, 7.27, 35.46], [3.47, 5.09, 35.31], [3.47, 2.74, 35.32], [3.47, 9.13, 34.25], [1.21, 3.92, 33.35], [3.47, 6.53, 32.55], [3.47, 1.31, 32.55], [1.21, 6.53, 32.55], [1.21, 1.31, 32.56], [1.21, 9.13, 31.77], [3.47, 3.92, 30.87], [3.47, 7.97, 29.8], [3.47, 10.3, 29.8], [1.21, 1.99, 29.69], [1.21, 5.84, 29.69], [1.21, 9.14, 27.67], [3.47, 3.92, 27.67], [3.47, 6.92, 27.67], [3.47, 0.92, 27.67], [1.21, 3.92, 27.67], [1.21, 5.85, 25.64], [1.21, 1.99, 25.64], [3.47, 10.3, 25.54], [3.47, 7.97, 25.54], [3.46, 3.94, 24.5], [1.21, 9.11, 23.62], [3.47, 1.45, 22.82], [3.47, 6.4, 22.77], [1.21, 1.54, 22.43], [1.21, 6.42, 22.38], [1.23, 3.94, 21.58], [3.45, 9.16, 21.38], [3.52, 2.7, 19.66], [3.53, 5.16, 19.73], [1.18, 7.37, 20.03], [1.18, 0.51, 20.15]], "relaxed_positions_A": [[3.77, 0.0, 7.2], [1.51, 3.9, 7.22], [1.51, 1.33, 7.22], [3.75, 2.61, 7.07], [0.71, 2.61, 9.28], [3.02, 3.89, 9.27], [3.02, 1.33, 9.27], [0.8, 0.0, 9.24], [3.79, 0.0, 11.32], [1.52, 3.92, 11.32], [1.52, 1.3, 11.32], [3.74, 2.61, 11.35], [0.74, 2.61, 13.46], [2.99, 3.9, 13.47], [3.0, 1.32, 13.43], [0.79, 0.02, 13.37], [3.79, 0.02, 15.52], [1.52, 3.9, 15.63], [1.55, 1.36, 15.56], [3.75, 2.63, 15.58], [0.72, 2.65, 17.86], [2.91, 3.92, 17.76], [3.04, 1.32, 17.73], [0.86, 10.34, 17.43], [3.77, 5.22, 7.2], [1.51, 9.12, 7.22], [1.51, 6.54, 7.22], [3.75, 7.83, 7.07], [0.71, 7.83, 9.28], [3.02, 9.11, 9.27], [3.02, 6.55, 9.27], [0.8, 5.22, 9.24], [3.79, 5.22, 11.32], [1.52, 9.14, 11.32], [1.52, 6.52, 11.32], [3.74, 7.83, 11.35], [0.77, 7.82, 13.42], [3.05, 9.13, 13.39], [3.04, 6.51, 13.39], [0.78, 5.2, 13.42], [3.78, 5.21, 15.59], [1.57, 9.21, 15.37], [1.56, 6.44, 15.43], [3.66, 7.82, 15.52], [0.84, 7.86, 17.3], [3.1, 9.13, 17.83], [3.1, 6.56, 17.74], [0.81, 5.3, 17.65], [1.18, 3.98, 37.37], [3.44, 9.19, 37.74], [3.44, 1.81, 37.44], [3.44, 6.13, 37.43], [1.18, 9.19, 37.06], [1.18, 0.62, 35.47], [1.18, 7.32, 35.47], [3.44, 5.14, 35.32], [3.44, 2.79, 35.33], [3.44, 9.19, 34.26], [1.18, 3.97, 33.36], [3.44, 6.58, 32.56], [3.44, 1.36, 32.56], [1.18, 6.58, 32.56], [1.18, 1.36, 32.57], [1.18, 9.19, 31.78], [3.44, 3.97, 30.88], [3.44, 8.03, 29.81], [3.44, 10.35, 29.81], [1.18, 2.04, 29.7], [1.18, 5.9, 29.7], [1.18, 9.19, 27.68], [3.44, 3.97, 27.68], [3.44, 6.97, 27.68], [3.44, 0.97, 27.68], [1.18, 3.97, 27.68], [1.18, 5.9, 25.65], [1.19, 2.04, 25.65], [3.44, 10.36, 25.54], [3.44, 8.03, 25.55], [3.45, 3.97, 24.54], [1.18, 9.16, 23.63], [3.45, 1.57, 22.78], [3.44, 6.34, 22.73], [1.18, 1.18, 22.81], [1.18, 6.74, 22.93], [1.21, 3.91, 21.5], [3.43, 9.16, 21.39], [3.48, 2.68, 19.73], [3.46, 5.2, 19.82], [1.15, 7.39, 20.09], [1.16, 0.48, 20.21]], "largest_force_eV_per_A": 0.046}, "run_times": ["structure search with the learned potential PET-MAD and D3 (90 atoms): 262 s on 16 vCPUs (AMD EPYC).", "r²SCAN+rVV10 relaxation of a slab in our DFT code, 6 runs (42 to 90 atoms): 97 to 796 s each on 16 vCPUs (Intel Xeon).", "r²SCAN+rVV10 single point of a slab in our DFT code, 6 runs (42 to 90 atoms): 61 to 514 s each on 16 vCPUs (Intel Xeon).", "r²SCAN+rVV10 relaxation of a slab in our DFT code (42 atoms): 360 s on 16 vCPUs (Intel Xeon).", "r²SCAN+rVV10 single point of a slab in our DFT code (42 atoms): 565 s on 16 vCPUs (Intel Xeon)."]}